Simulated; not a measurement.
{"formula": "PbIn2SnCl6", "space_group": "R3", "property": "relaxed structure and formation energy", "method": {"name": "r²SCAN+rVV10", "program": "dft"}, "notes": ["The values with spin–orbit coupling rest on a further run, with no atom moved. All the others leave it out. In our tests on four compounds of Pb, formation energies lay 0.12 eV per atom below measured enthalpies on average without the coupling, and 0.03 below with it.", "The hull is built from a list of measured and predicted phases of these elements, in the same method. Most of those were relaxed by a learned potential and then loosely by DFT, which in a few left the potential's cell as it was.", "Without spin–orbit coupling, which lowers free atoms of Tl, Pb, Bi and Po, the cohesive energy is too high.", "A label such as In1 counts that element's sites, in the structure's order.", "The formation energy is relative to fcc Pb, fcc In, grey Sn and Cl₂ molecules.", "Our list of phases has no other structure of this formula, so none was compared.", "Without spin–orbit coupling, the gap in r²SCAN+rVV10 of a halide of Tl or Pb is typically about 10% too narrow.", "With spin–orbit coupling a gap in r²SCAN+rVV10 is usually too narrow, so it needn't be nearer the real one than the gap without."], "caution": "Some of these results are doubtful; see the notes after them.", "values": {"formation_energy_eV_per_atom": -1.166, "energy_above_hull_meV_per_atom": 63, "cohesive_energy_eV_per_atom": 3.14, "band_gap_eV": 2.97, "gap_is_direct": false, "least_direct_gap_eV": 3.06, "density_g_per_cm3": 4.38, "volume_Å3_per_atom": 29.13, "magnetic_order": "none", "formation_energy_with_spin_orbit_eV_per_atom": -1.13, "band_gap_with_spin_orbit_eV": 2.55, "least_direct_gap_with_spin_orbit_eV": 2.73, "dimensions_of_bonding": 3, "is_polar": true, "nearest_neighbours_Å": {"Sn–Cl": 2.67, "Pb–Cl": 2.78, "In–Cl": 3.0}, "neighbours": {"Pb": "6 Cl (3 at 2.78 and 3 at 3.03 Å) and 1 In at 3.71 Å", "In1": "6 Cl (3 at 3.00 and 3 at 3.28 Å)", "In2": "6 Cl (3 at 3.01 and 3 at 3.21 Å) and 1 Pb at 3.71 Å", "Sn": "6 Cl (3 at 2.67 and 3 at 3.02 Å)", "Cl1": "1 Pb at 2.78 Å, 2 In at 3.00 and 3.21 Å and 1 Sn at 3.02 Å", "Cl2": "1 Sn at 2.67 Å, 2 In at 3.01 and 3.28 Å and 1 Pb at 3.03 Å"}, "shortest_distances_of_other_pairs_Å": {"In–Sn": 3.77}, "lowest_mixture_of_other_formulas": [{"formula": "InCl3", "space_group": "C2/m", "share_of_atoms": 0.333, "formation_energy_eV_per_atom": -1.461, "structure_is_by_analogy": true}, {"formula": "PbCl2", "space_group": "Pnma", "share_of_atoms": 0.3, "formation_energy_eV_per_atom": -1.464, "structure_is_from": "the Materials Project"}, {"formula": "In7Cl9", "space_group": "Pa-3", "share_of_atoms": 0.267, "formation_energy_eV_per_atom": -1.137, "structure_is_from": "the Materials Project"}, {"formula": "Sn", "share_of_atoms": 0.1}], "energy_above_that_mixture_meV_per_atom": 63}, "structure": {"cell": {"a": 8.084, "c": 15.442}, "sites": [["Pb", "3a", 0, 0, 0], ["In", "3a", 0, 0, 0.259], ["In", "3a", 0, 0, 0.7598], ["Sn", "3a", 0, 0, 0.5031], ["Cl", "9b", 0.0643, 0.4225, 0.7856], ["Cl", "9b", 0.068, 0.6355, 0.2821]], "relaxed_in": "r²SCAN+rVV10", "before_relaxation": {"source": "a calculated one from the Alexandria database", "space_group": "R3", "cell": {"a": 7.892, "c": 19.089}, "sites": [["Pb", "3a", 0, 0, 0], ["In", "3a", 0, 0, 0.2134], ["In", "3a", 0, 0, 0.7166], ["Sn", "3a", 0, 0, 0.5019], ["Cl", "9b", 0.0346, 0.4177, 0.7605], ["Cl", "9b", 0.0375, 0.6108, 0.2575]]}}, "notes_on_the_results": {"notes": ["DFT reaches this structure both by itself and after a learned potential has taken the relaxation's first steps. No distortion of lower symmetry was looked for, except any that an order of spins or orbitals brings, so the crystal may be unstable against one.", "The crystal's relaxation moved far from the starting structure.", "Through its 6 Cl, Pb shares a face with 1 In, edges with 3 In, and corners with 3 In and 6 Sn. Through its 6 Cl, In1 shares a face with 1 Pb, edges with 3 Sn, and corners with 3 Pb and 6 In (In–Cl–In 116 to 118°). Through its 6 Cl, In2 shares a face with 1 Sn, edges with 3 Pb, and corners with 6 In (In–Cl–In 116 to 118°) and 3 Sn. Through its 6 Cl, Sn shares a face with 1 In, edges with 3 In, and corners with 6 Pb and 3 In.", "No moments survive from a start with parallel spins.", "The band gap is indirect, from the zone-boundary point k = (0, 0, 1.5) to a point near k = (0, 0.62, 0.48). The least direct gap lies at the zone-boundary point k = (0, 0, 1.5). Here k is in the reciprocal axes of the conventional cell."], "on_the_method": {"known_error": "On compounds with a large volume per atom in our tests, it missed measured formation enthalpies by 0.06 eV per atom and volumes by 1.7% on average. Its competing phases and elements may have used any of our builds. Put on one zero, their energies agreed within 0.13 meV per atom in nine of ten, but about one magnetic run in fifty ended in another state."}}, "run_times": {"relaxation_and_ground_state": ["The learned potential PET-MAD, first guess at the structure, which DFT may not use (10 atoms): 15 s on 4 vCPUs (Intel Xeon).", "r²SCAN+rVV10 single point, 3 runs (10 atoms): from 5 s (3×3×3 k-mesh) to 13 s (50 k-points, spin-polarised) on 4 vCPUs (Intel Xeon), summing to 29 s.", "r²SCAN+rVV10 relaxation, 2 runs (10 atoms): 7 s (162 k-points, 2 steps) and 9 s (50 k-points, 9 steps) on 16 vCPUs (Intel Xeon).", "r²SCAN+rVV10 relaxation, 2 runs (10 atoms): 12 s (3×3×3 k-mesh, 3 steps) and 15 s (16 k-points, 8 steps) on 4 vCPUs (Intel Xeon).", "r²SCAN+rVV10 single point with band energies (10 atoms, 50 k-points, bands at 53 k-points): 4 s on 16 vCPUs (AMD EPYC).", "r²SCAN+rVV10 single point with band energies (10 atoms, 50 k-points, bands at 26 k-points): 15 s on 4 vCPUs (Intel Xeon).", "r²SCAN+rVV10+SOC single point with band energies, 2 runs (10 atoms, 3×3×3 k-mesh): 9 s (bands at 8 k-points) and 11 s (with a search for the band edges over many further k-points) on 16 vCPUs (Intel Xeon).", "Together these used 16 vCPU-minutes."]}}